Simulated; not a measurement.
{"formula": "Ba8PdBi5", "space_group": "I-4", "property": "plasma frequency and Fermi velocity", "method": {"name": "r²SCAN+rVV10", "program": "The DFT code and BoltzTraP2 26.3.1", "known_error": "In our tests on 28 metals, its plasma frequencies missed the measured ones by 13% in the median and were mostly too high, most of all in the magnets Fe and FeSn, at 1.7 and 2.6 times the measured."}, "notes": ["BoltzTraP2 interpolated the bands from 144 irreducible k-points. The sums over the Fermi surface are at 300 K, without spin–orbit coupling. The plasma frequency is Drude's, unscreened. All electrons are taken to have one mean free path λ, which isn't calculated. Correlations that make electrons heavier are left out."], "caution": "The crystal's structure or ground state is in some doubt; see the notes after the results.", "structure": {"cell": {"a": 10.468, "c": 10.503}, "sites": [["Ba", "8g", 0.0685, 0.3127, 0.9521], ["Ba", "8g", 0.0748, 0.176, 0.3043], ["Pd", "2a", 0, 0, 0], ["Bi", "2c", 0, 0.5, 0.25], ["Bi", "8g", 0.1248, 0.2498, 0.6274]], "relaxed_in": "r²SCAN+rVV10", "starting_structure": "a calculated one from the Alexandria database"}, "values": {"plasma_frequency_eV": 1.15, "rms_fermi_velocity_1e5_m_per_s": 1.53, "resistivity_times_mean_free_path_1e-16_ohm_m2": 61.7, "lowest_plasma_frequency_eV": 1.1, "highest_plasma_frequency_eV": 1.17, "resistivity_times_mean_free_path_along_best_axis_1e-16_ohm_m2": 59.8, "resistivity_times_mean_free_path_along_worst_axis_1e-16_ohm_m2": 62.7}, "ground_state": {"method": "r²SCAN+rVV10", "program": "dft", "energy_above_hull_meV_per_atom": 61, "magnetic_order": "none"}, "notes_on_the_results": {"notes": ["The plasma frequency is 1.17 eV in the ab plane and 1.10 along c, with a root mean square of 1.15. On their own k-mesh, these sums have 0.88 states per eV and atom at the Fermi level.", "The resistivity times λ is 62.7 × 10⁻¹⁶ Ω m² in the ab plane and 59.8 along c, with a harmonic mean of 61.7.", "The remaining notes are on the crystal's structure and ground state.", "The ground state's Fermi level lies about 0.2 eV below a gap of about 1.0 eV, with 1 hole between them for every 14 atoms.", "Spin–orbit coupling takes the ground state's density of states at the Fermi level from 0.77 to 0.45 per eV per atom. So large a change may come from a sharp peak, and is then unreliable."]}, "run_times": {"this_property": ["r²SCAN+rVV10 single point with band energies, 5 runs (14 atoms, 96 k-points): from 19 s (bands at 21 k-points) to 2.6 min (bands at 320 k-points) on 16 vCPUs, summing to 4.9 min.", "BoltzTraP2, band interpolation and Boltzmann transport, 3 runs (14 atoms, 5 bands): from 2 s (21 irreducible k-points) to 2 s (144 irreducible k-points) on 4 vCPUs (Intel Xeon), summing to 6 s.", "Together these used 78 vCPU-minutes."]}}